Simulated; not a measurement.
{"formula": "La2Ni2O5", "space_group": "P4_2/m", "property": "electronic permittivity and Born charges", "method": {"name": "HSE06 perturbation theory, with the ions held, on the structure from r²SCAN+U (U = 2.4 eV on Ni)", "program": "dft", "known_error": "In our tests of HSE06 on 19 crystals without moments, the electronic permittivity was typically 2% from the measured one, and at worst 35% too low."}, "notes": ["The indices and the reflectance, at normal incidence, hold well below the gap and above the vibrations, and the polarisability is by Clausius and Mossotti's relation. A single permittivity is a mean over directions, and the single index and the reflectance follow from the mean electronic permittivity. The principal indices are listed lowest first, and the birefringence is their spread.", "Tensors have x along a and y in the plane of a and b, and a Born tensor is that of the atom at its site's listed position, with a row for each direction of the field. An element's sites are numbered in the structure's order.", "The structure's stability wasn't tested in HSE06.", "The remaining notes are on the crystal's structure and ground state.", "In a compound of low-spin Fe, Co or Ni without moments, the gap in r²SCAN+U can be too wide as well as too narrow."], "caution": "The crystal's structure or ground state is in some doubt; see the notes after the results.", "structure": {"cell": {"a": 6.631, "c": 5.386}, "sites": [["La", "4j", 0.1089, 0.27, 0], ["Ni", "4j", 0.4124, 0.6734, 0], ["O", "2e", 0, 0, 0.25], ["O", "8k", 0.2233, 0.5879, 0.2443]], "relaxed_in": "r²SCAN+U (U = 2.4 eV on Ni)", "starting_structure": "a guess, made by putting other elements into another crystal's structure, and relaxing or resizing it with learned potentials"}, "values": {"electronic_permittivity": 4.88, "refractive_index": 2.21, "principal_refractive_indices": [2.158, 2.158, 2.306], "birefringence": 0.148, "reflectance_below_the_gap": 0.142, "electronic_polarisability_Å3_per_formula_unit": 15.9, "electronic_permittivity_tensor": [[4.66, 0, 0], [0, 4.66, 0], [0, 0, 5.32]], "born_charges_e": [{"site": "La", "mean": 4.38, "tensor": [[4.85, 0.77, 0], [0.7, 4.31, 0], [0, 0, 3.98]]}, {"site": "Ni", "mean": 1.2, "tensor": [[1.17, 0.67, 0], [0.64, 0.32, 0], [0, 0, 2.1]]}, {"site": "O1", "mean": -2.93, "tensor": [[-3.02, -0.14, 0], [0.14, -3.02, 0], [0, 0, -2.73]]}, {"site": "O2", "mean": -2.06, "tensor": [[-1.79, 0.05, -0.19], [0.03, -2.02, -0.15], [-0.18, 0.16, -2.36]]}]}, "ground_state": {"method": "r²SCAN+U", "program": "dft", "energy_above_hull_meV_per_atom": 148, "magnetic_order": "none"}, "notes_on_the_results": {"notes": ["The remaining notes are on the crystal's structure and ground state.", "Another structure of this formula, one from the Materials Project in space group Ima2, lies 72 meV per atom below the crystal.", "Another structure of this formula, one from the Materials Project in space group C2/c, lies 56 meV per atom below the crystal."]}, "run_times": {"this_property": ["HSE06 single point (18 atoms, 16 k-points): 15 s on 16 vCPUs (AMD EPYC).", "HSE06 DFPT permittivity and Born charges with their ground state (18 atoms, 16 k-points, further k-points of its own for the field's response): 60 s on 16 vCPUs (AMD EPYC).", "Together these used 20 vCPU-minutes."]}}